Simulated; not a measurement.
{"formula": "Lu2V2O7", "space_group": "P1", "property": "refractive index and optical absorption", "method": {"name": "r²SCAN+U by independent particles, moved to HSE06's gap, without excitons, local fields, phonons or spin–orbit coupling", "program": "dft", "known_error": "We have no test on magnets, and in our tests on 54 other crystals with direct gaps over 1.2 eV, it missed the refractive index measured below the gap by 3% on average."}, "notes": ["r²SCAN puts lutetium's filled 4f level too high, so it may form the valence top here or mix into it, where a real crystal's doesn't.", "HSE06 can hold up moments and open a false gap in a compound that is really a metal, as many with one d electron or a mixed valence are.", "The onsets share the error of HSE06's gap. In our tests on seven magnetic oxides of Ti or V, HSE06's gap was 0.9 to 2.2 eV wider than the measured one.", "Coordinates of k are in the reciprocal axes of the conventional cell.", "The remaining notes are on the crystal's structure and ground state.", "The crystal's structure is within 0.1 Å of space group P-1.", "In our tests on oxides, the gap in r²SCAN with a U missed measured ones by 0.5 eV on average, and was about as often too wide as too narrow.", "r²SCAN+U can choose the wrong magnetic order, or give one to a crystal that really has none.", "With a U, an order of the d orbitals can distort a crystal far more than it really does."], "caution": "Some of these results are doubtful; see the notes after them.", "structure": {"cell": {"a": 5.667, "b": 7.197, "c": 8.057, "alpha": 84.3, "beta": 81.08, "gamma": 70.83}, "sites": [["Lu", "1a", 0, 0, 0], ["Lu", "1a", 0.0175, 0.4924, 0.5005], ["Lu", "1a", 0.6219, 0.8105, 0.8109], ["Lu", "1a", 0.64, 0.3031, 0.3127], ["V", "1a", 0.0523, 0.4843, 0.0976], ["V", "1a", 0.0926, 0.9655, 0.5633], ["V", "1a", 0.5417, 0.3391, 0.7522], ["V", "1a", 0.5778, 0.8231, 0.2194], ["O", "1a", 0.2412, 0.9524, 0.7467], ["O", "1a", 0.2643, 0.4499, 0.2603], ["O", "1a", 0.3076, 0.4206, 0.9065], ["O", "1a", 0.3347, 0.8804, 0.4043], ["O", "1a", 0.3751, 0.8512, 0.0591], ["O", "1a", 0.3978, 0.3476, 0.5732], ["O", "1a", 0.7085, 0.0951, 0.8165], ["O", "1a", 0.709, 0.5104, 0.7255], ["O", "1a", 0.7201, 0.0097, 0.2338], ["O", "1a", 0.7596, 0.5721, 0.3053], ["O", "1a", 0.8716, 0.737, 0.0092], ["O", "1a", 0.9143, 0.2884, 0.0838], ["O", "1a", 0.9286, 0.7866, 0.5938], ["O", "1a", 0.9301, 0.2119, 0.4943]], "relaxed_in": "r²SCAN+U (U = 1 eV on V)", "starting_structure": "a calculated one from the Alexandria database"}, "values": {"refractive_index_at_long_wavelengths": 2.25, "electronic_permittivity": 5.16, "refractive_index_at_589_nm": 2.19, "refractive_index_at_589_nm_by_polarisation": {"at 40° from c": 2.29, "at 36° from a": 2.12, "at 44° from b": 2.18}, "birefringence_at_long_wavelengths": 0.684, "birefringence_at_589_nm": 0.179, "abbe_number": null, "onset_of_direct_absorption_at_1_per_μm_eV": 1.81, "onset_above_band_gap_eV": 0.11, "onset_of_direct_absorption_at_10_per_μm_eV": 1.86, "direct_absorption_at_589_nm_per_μm": 27, "efficiency_of_an_ideal_solar_cell_0.5_μm_thick_by_direct_absorption_percent": 23.8}, "ground_state": {"method": "r²SCAN+U", "program": "dft", "energy_above_hull_meV_per_atom": 58, "magnetic_order": "ferromagnetic", "kind_of_order_is_decided_in_this_method": false}, "notes_on_the_results": {"notes": ["Every transition is moved up by 1.04 eV, which makes the least direct gap 1.81 eV, as in HSE06. The band gap in HSE06 is 1.70 eV, and without phonons nothing is absorbed between the two.", "The transition across r²SCAN+U's least direct gap, at a point near k = (0.09, 0.48, 0.2), is weak: its Kane energy 2|p|²/m is 0.03 eV, as a mean over polarisations. No transition at that point up to 3.0 eV higher has a mean Kane energy of 1 eV. But absorption is strong just above that gap, so the transition across the least direct gap doesn't describe the edge.", "Some polarisation reaches 1 per μm at 1.81 eV, and at 2.02 eV all of them do, a spread of 0.22 eV. The first polarisation lies at 45° from c and the last at 34° from b, 88° apart.", "Up to 9 eV, the mean ε₂, smoothed, has peaks of 7.6 at 2.0 eV, 0.80 at 3.5 eV and 4.5 at 6.6 eV.", "Light of 589 nm lies above the direct gap, so the index there is the real part of a complex one, which we haven't tested and which can change fast with the wavelength. The mean index doesn't rise from 656 nm to 486, where it is 3.20 and 1.69, so it has no Abbe number.", "The mean indices, the absorption, its onsets and the efficiency are from n and k averaged over the three principal polarisations, whose permittivities are the eigenvalues of the complex tensor. The electronic permittivity is the mean of those eigenvalues in the static limit, and so needn't be the mean index squared. At 589 nm the three polarisations have indices of 2.11, 2.13 and 2.33, and coefficients 4πk/λ of 2.0, 3.0 and 75 per μm. The principal polarisations aren't all linear here, so their indices differ from those of linear ones, which give the birefringence. The onsets that are given for single polarisations are for linear ones, which needn't be these. Where the polarisations differ much, a real film or powder can be far from their mean, depending on its grains' size and orientation. Strong transitions at lower photon energies push at least one polarisation's ε₁ near or below zero there. Local fields and those transitions' lifetimes would move and weaken that resonance, so the values at this wavelength are only rough.", "Sunlight (AM1.5G) offers 22.6 mA/cm² above the band gap of 1.70 eV, of which a film 500 nm thick on a mirror, with no reflection at its front, absorbs 18.5 by direct transitions. With only the radiative loss of a perfect absorber with that gap, a film's efficiency would be 23.8%. That is as uncertain as the absorption near the edge.", "At photon energies where a polarisation has a negative ε₁ and an ε₂ under 0.05, it reflects light and hardly absorbs it, so its k counts as zero in the absorption, the onsets and the efficiency.", "The shift exceeds the gap that it corrects, so the strength of the absorption near the edge is uncertain. Where that absorption is strong, the index is uncertain too, even at long wavelengths. In a magnet one shift for all transitions is crude, and those within an ion's own shell, which colour many such crystals, are missing.", "The remaining notes are on the crystal's structure and ground state.", "The crystal's relaxation began in space group C2/m with 11 atoms in the primitive cell, and didn't keep that symmetry.", "Another structure of this formula, one from the Materials Project in space group Fd-3m, lies 23 meV per atom below the crystal.", "The magnetic order is undecided, since the lowest states are too close to rank with confidence.", "The gap depends on the order: in r²SCAN+U and on the same k-points, another state, with opposed spins and no net moment, has a gap that is 0.13 eV wider."]}, "run_times": {"this_property": ["HSE06 single point with band energies (22 atoms, 24 k-points, bands at 9 k-points, spin-polarised): 3.2 min on 16 vCPUs (AMD EPYC).", "r²SCAN+U single point with independent-particle optics, 2 runs (22 atoms, 140 k-points, spin-polarised): 3.5 min (1 k-point for the optics, 69 empty bands) and 46 min (106 empty bands) on 16 vCPUs (AMD EPYC).", "Together these used 14 vCPU-hours."]}}